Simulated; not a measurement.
{"formula": "Sr2Ir3AuGe4", "space_group": "P-4m2", "property": "optical response and colour of a metal", "method": {"name": "r²SCAN", "program": "dft", "known_error": "In our tests on 21 metals, its reflectance near 633 nm missed the measured one by 4 percentage points in the median, but by 19 to 28 in copper, TiN and AuAl₂, and in an earlier test by 38 in VN."}, "notes": ["The spectrum is that of independent particles, without local fields or spin–orbit coupling. The free electrons' damping isn't calculated, but taken as 0.1 eV. The transitions between bands are smeared by 0.1 eV, and their lifetimes, which would smooth peaks and dips, are left out.", "A reflectance is a flat surface's at normal incidence, and the colour is that of its mirror reflection in daylight. They and ε are means over polarisations. The film is free-standing and has that mean ε, and the sunlight is AM1.5G. The sphere is far smaller than the wavelength, and a value for a range is a mean over photon energy.", "The lowest plasmon is taken as the first energy at which ε₁ rises through zero with an ε₂ under 2, or under 5 if that zero is sharp. The strongest peak of energy loss can lie far higher. Over 8 eV ε₁ often grazes zero, so the plasmon can be many eV wide, and another zero could have counted. Its energy hasn't been tested against measurement."], "structure": {"cell": {"a": 4.37, "c": 10.166}, "sites": [["Sr", "2g", 0, 0.5, 0.2553], ["Ir", "1a", 0, 0, 0], ["Ir", "2g", 0, 0.5, 0.6214], ["Au", "1b", 0.5, 0.5, 0], ["Ge", "1c", 0.5, 0.5, 0.5], ["Ge", "1d", 0, 0, 0.5], ["Ge", "2g", 0, 0.5, 0.8647]], "relaxed_in": "r²SCAN", "starting_structure": "a calculated one from the Alexandria database"}, "values": {"unscreened_plasma_energy_of_free_electrons_eV": 3.93, "least_unscreened_plasma_energy_over_polarisations_eV": 2.59, "polarisation_of_plasmon_and_onset": "across c", "lowest_plasmon_eV": 14.98, "interband_onset_eV": null, "reflectance_percent": {"450 nm": 45, "550 nm": 53, "633 nm": 60, "650 nm": 64}, "permittivity_at_633_nm": {"ε1": -6.9, "ε2": 9.7}, "interband_ε2": {"0.5 eV": 83, "0.75 eV": 62, "1 eV": 42, "1.25 eV": 31, "1.5 eV": 21, "2 eV": 9.6, "3 eV": 8.0, "5 eV": 6.1}, "plasmonic_quality_−ε1/ε2_at_633_nm": 0.71, "colour_CIELAB": {"L*": 78, "a*": 1, "b*": 9, "C*": 9}, "sunlight_absorbed_by_an_opaque_piece_percent": 36, "daylight_through_a_10_nm_film_percent": 38, "width_of_hyperbolic_range_eV": 0.0, "absorption_of_a_small_sphere_in_water_um2_per_um3": {"400 to 700 nm": 27, "700 to 1350 nm": 4.6}, "mean_interband_ε2_from_800_to_2500_nm": 45}, "ground_state": {"method": "r²SCAN", "program": "dft", "energy_above_hull_meV_per_atom": 110, "magnetic_order": "none"}, "notes_on_the_results": {"notes": ["The free electrons' plasma energy is 3.93 eV (4.4 across c and 2.6 along c). The plasmon is given for light polarised across c, where the crystal conducts best. That polarisation's ε₁ first rises through zero at 3.29 eV, but with an ε₂ of 6.9 that is too damped to count as a plasmon. The lowest zero that is sharp, or has little loss, is the plasmon at 14.98 eV.", "Up to 8 eV, the mean ε₂ of the transitions between bands has a local peak of 7.3 at 6.2 eV. For light polarised across c, the ε₂ of the transitions between bands is already over 1 at 0.3 eV, the lowest energy that is looked at, so no onset is given. A clear window, in which it stays under 1 just above the plasmon, is looked for only where the plasmon lies under 5 eV.", "At 633 nm, by axis, ε is −5.3 + 9.6i across c and −10 + 9.9i along c. Depending on the polarisation, it reflects 56% across c and 69% along c, a contrast of 12 points by the unrounded values.", "Between 0.5 and 5 eV, a small sphere of it in water absorbs with its most prominent peak at 3.75 eV, where its cross-section for each volume is 50 μm² per μm³ and ε is −0.46 + 5.4i for the polarisation that absorbs most. The sphere's plasmon needs ε₁ near −3.5 and a small ε₂.", "From 7.42 eV to 7.98 eV, ε₁ is negative for one polarisation and positive for another, and that is the widest of several such stretches. But to count as hyperbolic it has to be larger in size than ε₂ in both, and no such range is 0.05 eV wide. Within that stretch it comes nearest at 7.60 eV, where ε is −0.72 + 7.1i across c and 0.52 + 5.6i along c."]}, "run_times": {"this_property": ["r²SCAN single point with independent-particle optics (10 atoms, 294 k-points, 147-point k-mesh for the optics, 159 bands, k·p interpolation between the k-points): 4.3 min on 4 vCPUs (Intel Xeon)."]}}